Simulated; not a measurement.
{"formula": "Li4Mn(BO3)2", "space_group": "Pnnm", "property": "relaxed structure and formation energy", "method": {"name": "r²SCAN+U (U = 1.7 eV on Mn)", "program": "dft", "known_error": "On oxides and halides with a U in our tests, it missed measured formation enthalpies by 0.03 eV per atom and volumes by 1% on average. Its competing phases and elements may have used any of our builds. Put on one zero, their energies agreed within 0.13 meV per atom in nine of ten, but about one magnetic run in fifty ended in another state."}, "notes": ["A learned potential took the relaxation's first steps, and DFT finished it. No distortion of lower symmetry was looked for, except any that an order of spins or orbitals brings, so the crystal may be unstable against one.", "The hull is built from a list of measured and predicted phases of these elements, in the same method. Most of those were relaxed by a learned potential and then loosely by DFT, which in a few left the potential's cell as it was.", "The energies of the metals with a U, and of O₂, F₂ and Cl₂, each have a shift that is fitted to measured formation enthalpies.", "A label such as Li1 counts that element's sites, in the structure's order.", "The formation energy is relative to bcc Li, Mn's fitted energy, α-rhombohedral B and O₂'s fitted energy.", "Our list of phases has no other structure of this formula, so none was compared.", "The relaxed crystal is itself among the listed phases, one from the Materials Project.", "In our tests on oxides of divalent Mn or Ni, the gap in r²SCAN with a U was mostly too narrow, by up to 1.8 eV.", "r²SCAN+U can choose the wrong magnetic order, or give one to a crystal that really has none."], "values": {"formation_energy_eV_per_atom": -2.451, "energy_above_hull_meV_per_atom": 11, "band_gap_eV": 3.92, "gap_is_direct": true, "least_direct_gap_eV": 3.92, "density_g_per_cm3": 2.76, "volume_Å3_per_atom": 9.25, "magnetic_order": "antiferromagnetic", "kind_of_order_is_decided_in_this_method": true, "net_moment_μB_per_formula_unit": 0.0, "dimensions_of_bonding": 3, "is_polar": false, "nearest_neighbours_Å": {"B–O": 1.36, "Li–O": 1.88, "Mn–O": 2.19}, "neighbours": {"Li1": "5 O at 1.92 to 2.25 Å [distorted LiO₅ trigonal bipyramid]", "Li2": "4 O (2 at 1.88, 1 at 1.91 and 1 at 1.97 Å) [LiO₄, with angles of 77, 105, 116 and 124°]", "Mn": "6 O (4 at 2.19 and 2 at 2.39 Å) [MnO₆ octahedron, angles 82 to 98°]", "B": "3 O (1 at 1.36, 1 at 1.38 and 1 at 1.40 Å)", "O1": "1 B at 1.36 Å and 4 Li (2 at 1.88, 1 at 1.92 and 1 at 2.08 Å)", "O2": "1 B at 1.38 Å, 3 Li (1 at 1.97 and 2 at 1.98 Å) and 1 Mn at 2.39 Å", "O3": "1 B at 1.40 Å, 2 Li at 1.91 and 2.25 Å and 2 Mn at 2.19 Å"}, "shortest_distances_of_other_pairs_Å": {"Li–B": 2.23, "Li–Li": 2.5, "Li–Mn": 3.12, "Mn–Mn": 3.32}, "lowest_mixture_of_other_formulas": [{"formula": "Li3BO3", "space_group": "P2_1/c", "share_of_atoms": 0.538, "formation_energy_eV_per_atom": -2.484, "structure_is_from": "the Materials Project"}, {"formula": "LiMnBO3", "space_group": "P-6", "share_of_atoms": 0.462, "formation_energy_eV_per_atom": -2.437, "structure_is_from": "the Materials Project"}], "energy_above_that_mixture_meV_per_atom": 11}, "structure": {"cell": {"a": 7.866, "b": 9.225, "c": 3.316}, "sites": [["Li", "4g", 0.1699, 0.4466, 0], ["Li", "4g", 0.4911, 0.7981, 0], ["Mn", "2a", 0, 0, 0], ["B", "4g", 0.2311, 0.703, 0], ["O", "4g", 0.0754, 0.6388, 0], ["O", "4g", 0.2493, 0.8518, 0], ["O", "4g", 0.377, 0.6151, 0]], "relaxed_in": "r²SCAN+U (U = 1.7 eV on Mn)", "before_relaxation": {"source": "a calculated one from the Materials Project", "space_group": "Pnnm", "cell": {"a": 7.972, "b": 9.363, "c": 3.37}, "sites": [["Li", "4g", 0.1707, 0.4445, 0], ["Li", "4g", 0.493, 0.7976, 0], ["Mn", "2a", 0, 0, 0], ["B", "4g", 0.2316, 0.7011, 0], ["O", "4g", 0.077, 0.6373, 0], ["O", "4g", 0.2492, 0.8494, 0], ["O", "4g", 0.3772, 0.6139, 0]]}}, "notes_on_the_results": {"notes": ["Through its 5 O, Li1 shares edges with 3 Li, 2 Mn and 1 B, and corners with 5 Li (Li–O–Li 114 to 162°) and 3 B. Through its 4 O, Li2 shares edges with 2 Li and 1 B, and corners with 5 Li (Li–O–Li 115 to 162°), 3 Mn and 2 B. Through its 6 O, Mn shares edges with 4 Li and 2 Mn, and corners with 6 Li and 6 B. Through its 3 O, B shares edges with 2 Li, and corners with 5 Li and 3 Mn.", "Occupations of the d shells' natural orbitals, out of 1 for each spin, with U = 1.7 eV on Mn: Mn, majority 1.00 × 3, 0.99 × 2 and minority 0.09, 0.07, 0.03, 0.02 × 2.", "The band gap is direct, at Γ. The valence bands are as high at the zone-boundary point k = (0, 0.5, 0), to within 0.01 eV. Here k is in the reciprocal axes of the conventional cell."]}, "run_times": {"relaxation_and_ground_state": ["The learned potential PET-OMat, first guess at the structure, which DFT may not use (26 atoms): 10 s on 4 vCPUs (AMD EPYC).", "r²SCAN+U single point, 4 runs (26 atoms, spin-polarised): from 14 s (36 k-points, light settings) to 20 s (40 k-points) on 4 vCPUs (Intel Xeon), summing to 65 s.", "r²SCAN+U single point, 6 runs (spin-polarised): from 4 s (26 atoms, 72 k-points, light settings) to 26 s (26 atoms, 162 k-points) on 16 vCPUs, summing to 87 s.", "r²SCAN+U relaxation (26 atoms, 40 k-points, spin-polarised, 5 steps): 9 s on 16 vCPUs (Intel Xeon).", "r²SCAN+U single point with band energies, 2 runs (26 atoms, 162 k-points, spin-polarised): 9 s (bands at 20 k-points) and 28 s (bands at 99 k-points) on 16 vCPUs.", "Together these used 40 vCPU-minutes."]}}